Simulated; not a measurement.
{"formula": "LaNi2Ga3", "space_group": "P6/mmm", "property": "electric field gradients and quadrupole couplings", "method": {"name": "r²SCAN", "program": "our DFT code", "known_error": "In our tests on 74 crystals, 83 quadrupole couplings of various elements lay typically 10% from the measured ones, and within 25% four times in five, though small ones can be far off."}, "notes": ["The gradients are for atoms at rest. Vzz is the tensor's principal value of largest size. A coupling is the size of eQVzz/h, for the isotope's tabulated quadrupole moment Q (Stone, IAEA, INDC(NDS)-0833, 2021).", "The gradient at Ni is less sure than the known error says. In our repeats of gradients over 0.3 × 10²¹ V/m² that passed our other checks, our DFT code's and VASP's sizes differed by over a quarter at 17 of 48 sites of Ni and 12 of 44 of Ir, against 4% of all others."], "caution": "Some of these results are doubtful; see the notes after them.", "structure": {"cell": {"a": 5.323, "c": 4.024}, "sites": [["La", "1a", 0, 0, 0], ["Ni", "2c", "1/3", "2/3", 0], ["Ga", "3g", 0.5, 0, 0.5]], "relaxed_in": "r²SCAN", "starting_structure": "a calculated one from the Alexandria database"}, "values": {"sites": {"La": {"Vzz_1e21_V_per_m2": 10.6, "asymmetry": 0.0, "isotope": "139La", "quadrupole_coupling_size_MHz": 53.0, "highest_NQR_line_MHz": 11.4}, "Ni": {"Vzz_1e21_V_per_m2": 0.7, "asymmetry": 0.0, "isotope": "61Ni", "quadrupole_coupling_size_MHz": 2.76, "highest_NQR_line_MHz": 1.38}, "Ga": {"Vzz_1e21_V_per_m2": -6.78, "asymmetry": 0.07, "Vzz_axis": "along c", "isotope": "69Ga", "quadrupole_coupling_size_MHz": 28.0, "highest_NQR_line_MHz": 14.0}}}, "ground_state": {"method": "r²SCAN", "program": "our DFT code", "energy_above_hull_meV_per_atom": 44, "magnetic_order": "none"}, "notes_on_the_results": {"notes": ["By Löwdin's projections, Ga's p orbital along the axis of Vzz holds 0.93 electrons, and the two across it 0.74 each on average. These counts move charge from anions to cations, so they compare only between sites with like neighbours, and to about 0.03 electron. In our tests an imbalance of under 0.2 electron followed the gradient poorly.", "At La and Ni, a coarser mesh of k-points may change the gradient by up to a quarter, or by 0.04 × 10²¹ V/m² where it is small.", "The remaining notes are on the crystal's structure and ground state.", "The crystal lies 44 meV per atom above another structure of this formula, one built by analogy with a form of LaNi₂Al₃, in space group Cmcm."]}, "run_times": {"this_property": ["Our DFT code, r²SCAN single point with electric field gradients (6 atoms, 5,120 k-points): 12 s on 16 vCPUs (AMD EPYC).", "Our DFT code, r²SCAN single point with electric field gradients (6 atoms, 2,304 k-points): 23 s on 4 vCPUs (Intel Xeon).", "Our DFT code, r²SCAN single point (6 atoms, 1,200 k-points): 22 s on 4 vCPUs (Intel Xeon).", "Together these used 6.2 vCPU-minutes."]}}